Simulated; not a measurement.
{"material": "amorphous Ta₀.₉Si₀.₁O₂.₄₅ on SiGe", "family": "amorphous insulators on silicon, germanium and other cubic channels", "design": {"channel": "SiGe", "host": "Ta", "guest": "Si", "share": 0.1, "nitrogen": 0}, "what": "one cell of amorphous Ta₀.₉Si₀.₁O₂.₄₅", "formula": "Ta26O71Si3", "method": "Quenched from the melt with the learned potential PET-MAD, which also gave the vibrations, and relaxed with its cell in r²SCAN (our DFT code). The gap with vibrations is from one snapshot, so its difference from the gap at rest is noisy. A gap is at Γ. It passes over one filled level for every 20 anions, and up to as many empty ones that are spread over fewer than ten atoms. The optical permittivity is from r²SCAN in VASP.", "check_against_measurements": {"summary": "This method failed its check, against internal photoemission from one group on 12 channels and photoemission from seven groups on silicon. Between channels, a change in the insulator's conduction edge over the channel's valence edge was 0.68 eV off (root mean square), where 0.5 was allowed and predicting no change gives 0.70. A change of insulator was 0.69 eV off for electrons, against 0.64, and 0.87 for holes, against 0.92. Without silica, both were about twice as far off as predicting no change. Against internal photoemission, the conduction edges of insulators other than silica lay 0.5 eV too low on silicon, on average, and 0.5 eV too high on germanium. Barriers for holes were 0.7 eV too high on average, and Al₂O₃'s and HfO₂'s on silicon 0.9 to 2.3 eV too high. Nine of the alloy channels weren't compared, SiGe among them. The channel's gap, which the barrier for electrons subtracts, is unchecked, as are the density, the permittivity and the bonds.", "properties": {}}, "caveats": ["By our own rule, a cell is partly crystallised if its cations' strongest Bragg peak is over half a perfect crystal's. Glassy ones have 0.15 to 0.4 of it, and some lie between.", "The hybrid's gaps of these glasses can miss those of real films by about 2 eV either way. Silica's is 9.9 eV against a measured 8.9 (Afanas'ev and Stesmans, 2000)."], "quench_ps": 13.8, "partly_crystallised": false, "density_g_cm3": 6.653, "optical_permittivity_zz": 3.917, "gap_ev": {"r2scan": 4.014, "hse06": 5.07, "dielectric_dependent_pbe0": 5.885, "dielectric_dependent_pbe0_with_vibrations": 5.632}, "cations": {"Si": {"anions_around": 4.0, "median_bond_angstrom": 1.628}, "Ta": {"anions_around": 5.577, "median_bond_angstrom": 1.944}}, "largest_force_left_ev_angstrom": 0.041, "structure_from_learned_potential": {"lattice_angstrom": [[11.387, 0.0, 0.0], [0.0, 11.387, 0.0], [0.0, 0.0, 11.387]], "sites_fractional": [["Si", 0.1976, 0.2979, 0.985], ["O", 0.104, 0.4101, 0.7018], ["O", 0.7076, 0.4998, 0.923], ["O", 0.4182, 0.1529, 0.8662], ["Ta", 0.5815, 0.5889, 0.0207], ["Ta", 0.6477, 0.384, 0.2121], ["Ta", 0.9582, 0.0044, 0.6426], ["Ta", 0.3223, 0.6936, 0.8679], ["O", 0.9431, 0.9269, 0.2714], ["O", 0.7206, 0.5699, 0.7127], ["O", 0.2149, 0.2368, 0.549], ["Ta", 0.3448, 0.9855, 0.2145], ["O", 0.3894, 0.0899, 0.3312], ["O", 0.1447, 0.3891, 0.3572], ["O", 0.9692, 0.6344, 0.7348], ["Ta", 0.13, 0.4152, 0.2008], ["Ta", 0.0475, 0.5015, 0.8234], ["O", 0.3984, 0.9295, 0.5771], ["Ta", 0.3031, 0.0935, 0.5675], ["O", 0.1772, 0.9846, 0.2552], ["O", 0.7914, 0.0109, 0.6599], ["O", 0.5498, 0.369, 0.81], ["O", 0.463, 0.1421, 0.5527], ["O", 0.5769, 0.2456, 0.2502], ["O", 0.3242, 0.0371, 0.057], ["Ta", 0.9974, 0.6999, 0.5727], ["O", 0.7822, 0.5053, 0.4953], ["O", 0.7565, 0.9957, 0.9624], ["Ta", 0.0786, 0.9373, 0.3813], ["Ta", 0.8051, 0.628, 0.8509], ["Si", 0.6365, 0.9701, 0.2321], ["O", 0.711, 0.8416, 0.2154], ["O", 0.0352, 0.1249, 0.7226], ["O", 0.6678, 0.6874, 0.3816], ["Ta", 0.8102, 0.3464, 0.4738], ["Ta", 0.4842, 0.2851, 0.9347], ["O", 0.5859, 0.9368, 0.7773], ["Ta", 0.3043, 0.0222, 0.8889], ["O", 0.8961, 0.7911, 0.058], ["O", 0.5534, 0.4204, 0.0602], ["Ta", 0.9732, 0.654, 0.1286], ["O", 0.5399, 0.5424, 0.5362], ["O", 0.4678, 0.6507, 0.1314], ["O", 0.1183, 0.6978, 0.1763], ["O", 0.8726, 0.6807, 0.2605], ["O", 0.1869, 0.6066, 0.8356], ["Ta", 0.8732, 0.9373, 0.1271], ["O", 0.9465, 0.6017, 0.9597], ["O", 0.1782, 0.1779, 0.913], ["O", 0.4523, 0.6014, 0.9078], ["O", 0.3731, 0.8724, 0.8469], ["O", 0.7315, 0.2327, 0.8533], ["Ta", 0.3132, 0.6729, 0.1872], ["O", 0.9714, 0.029, 0.4786], ["O", 0.8425, 0.7174, 0.5399], ["Ta", 0.7549, 0.1764, 0.0122], ["Ta", 0.1379, 0.3907, 0.5339], ["O", 0.2464, 0.5098, 0.1464], ["O", 0.9189, 0.1905, 0.9534], ["O", 0.161, 0.2728, 0.1227], ["O", 0.3322, 0.3407, 0.9784], ["O", 0.7956, 0.7836, 0.7833], ["O", 0.6003, 0.7686, 0.6059], ["O", 0.5123, 0.957, 0.1693], ["O", 0.1092, 0.4025, 0.9467], ["O", 0.6821, 0.7044, 0.9488], ["Ta", 0.7227, 0.3821, 0.785], ["O", 0.7836, 0.3755, 0.3105], ["Ta", 0.6832, 0.6341, 0.5422], ["Si", 0.7304, 0.6996, 0.2565], ["O", 0.885, 0.4416, 0.8142], ["Ta", 0.5407, 0.1718, 0.4071], ["O", 0.0291, 0.8565, 0.646], ["Ta", 0.7488, 0.9358, 0.806], ["O", 0.2744, 0.0636, 0.722], ["O", 0.5519, 0.4763, 0.307], ["O", 0.1969, 0.9969, 0.4851], ["Ta", 0.4279, 0.48, 0.431], ["O", 0.9914, 0.017, 0.0571], ["O", 0.7477, 0.3347, 0.6352], ["O", 0.2873, 0.464, 0.5295], ["O", 0.6161, 0.0214, 0.3613], ["O", 0.335, 0.822, 0.2548], ["O", 0.4406, 0.3182, 0.417], ["O", 0.9699, 0.3238, 0.4999], ["O", 0.7421, 0.0539, 0.1672], ["O", 0.6911, 0.5986, 0.1606], ["O", 0.3464, 0.5921, 0.3334], ["Ta", 0.0279, 0.081, 0.8942], ["O", 0.9871, 0.4869, 0.1664], ["O", 0.0713, 0.7833, 0.4342], ["Ta", 0.4753, 0.8434, 0.6832], ["O", 0.0612, 0.5559, 0.526], ["O", 0.7678, 0.3109, 0.0971], ["O", 0.5849, 0.1856, 0.0195], ["O", 0.1526, 0.9606, 0.8991], ["O", 0.2878, 0.7342, 0.0232], ["O", 0.6879, 0.2247, 0.4586], ["O", 0.9272, 0.9668, 0.8245], ["O", 0.3802, 0.7088, 0.7059]]}, "structure_after_r2scan": {"lattice_angstrom": [[11.095, 0.032, 0.036], [0.032, 11.365, 0.122], [0.036, 0.122, 11.73]], "sites_fractional": [["Si", 0.205, 0.2962, 0.9842], ["O", 0.1065, 0.4128, 0.6972], ["O", 0.6994, 0.5037, 0.9142], ["O", 0.4296, 0.1445, 0.8608], ["Ta", 0.588, 0.5894, 0.0276], ["Ta", 0.6616, 0.3824, 0.2143], ["Ta", 0.9524, 0.0028, 0.6429], ["Ta", 0.323, 0.6907, 0.875], ["O", 0.9457, 0.9382, 0.2704], ["O", 0.7146, 0.5692, 0.7076], ["O", 0.217, 0.2411, 0.5577], ["Ta", 0.343, 0.9887, 0.2085], ["O", 0.3949, 0.0958, 0.3141], ["O", 0.1448, 0.3865, 0.3582], ["O", 0.9727, 0.6329, 0.7303], ["Ta", 0.1354, 0.4079, 0.2031], ["Ta", 0.0496, 0.4958, 0.8184], ["O", 0.3825, 0.9241, 0.5882], ["Ta", 0.2982, 0.0939, 0.5785], ["O", 0.1762, 0.9942, 0.2636], ["O", 0.7826, 0.0097, 0.6679], ["O", 0.5317, 0.3815, 0.7903], ["O", 0.4602, 0.1319, 0.5456], ["O", 0.588, 0.2457, 0.2547], ["O", 0.3228, 0.0353, 0.0536], ["Ta", 0.0003, 0.7017, 0.5742], ["O", 0.7811, 0.5011, 0.4998], ["O", 0.748, 0.997, 0.9597], ["Ta", 0.0746, 0.9452, 0.3866], ["Ta", 0.8088, 0.6258, 0.8522], ["Si", 0.6364, 0.9646, 0.2337], ["O", 0.7166, 0.8388, 0.2172], ["O", 0.0331, 0.1247, 0.7157], ["O", 0.6732, 0.6842, 0.3804], ["Ta", 0.8096, 0.3422, 0.4785], ["Ta", 0.4977, 0.2745, 0.9204], ["O", 0.5796, 0.926, 0.7807], ["Ta", 0.299, 0.0184, 0.891], ["O", 0.9128, 0.8019, 0.0617], ["O", 0.5699, 0.4243, 0.069], ["Ta", 0.9762, 0.6532, 0.1246], ["O", 0.5381, 0.5418, 0.5314], ["O", 0.4738, 0.6563, 0.1332], ["O", 0.1226, 0.6948, 0.175], ["O", 0.8834, 0.6808, 0.259], ["O", 0.186, 0.6052, 0.8401], ["Ta", 0.8777, 0.9444, 0.1291], ["O", 0.9459, 0.6077, 0.9576], ["O", 0.1774, 0.1792, 0.9121], ["O", 0.4577, 0.6012, 0.9181], ["O", 0.3636, 0.8677, 0.8482], ["O", 0.687, 0.2591, 0.8771], ["Ta", 0.3141, 0.6737, 0.1871], ["O", 0.9576, 0.0272, 0.4825], ["O", 0.8424, 0.7201, 0.5407], ["Ta", 0.7472, 0.1733, 0.0139], ["Ta", 0.1385, 0.3936, 0.5306], ["O", 0.2539, 0.5044, 0.152], ["O", 0.8955, 0.1959, 0.9141], ["O", 0.1687, 0.2712, 0.1187], ["O", 0.3453, 0.3322, 0.9743], ["O", 0.7937, 0.7799, 0.7801], ["O", 0.5972, 0.7704, 0.5972], ["O", 0.5117, 0.9478, 0.171], ["O", 0.1142, 0.3987, 0.9403], ["O", 0.6969, 0.7052, 0.9581], ["Ta", 0.703, 0.3989, 0.7724], ["O", 0.796, 0.3739, 0.3172], ["Ta", 0.6826, 0.6349, 0.5392], ["Si", 0.7372, 0.6972, 0.2582], ["O", 0.8814, 0.4473, 0.816], ["Ta", 0.538, 0.168, 0.4017], ["O", 0.0302, 0.8568, 0.6472], ["Ta", 0.746, 0.9312, 0.8115], ["O", 0.2703, 0.0645, 0.7308], ["O", 0.5611, 0.4726, 0.3079], ["O", 0.191, 0.01, 0.488], ["Ta", 0.432, 0.4789, 0.424], ["O", 0.9737, 0.0481, 0.0519], ["O", 0.7522, 0.3268, 0.6425], ["O", 0.2899, 0.466, 0.5237], ["O", 0.6184, 0.0172, 0.3582], ["O", 0.3285, 0.8234, 0.2491], ["O", 0.4392, 0.315, 0.4129], ["O", 0.9725, 0.3178, 0.5043], ["O", 0.7369, 0.05, 0.1637], ["O", 0.7024, 0.5977, 0.1644], ["O", 0.3493, 0.5933, 0.3309], ["Ta", 0.02, 0.0916, 0.8824], ["O", 0.9937, 0.4848, 0.1596], ["O", 0.0746, 0.7901, 0.4377], ["Ta", 0.4728, 0.8375, 0.6841], ["O", 0.0608, 0.5577, 0.5249], ["O", 0.7817, 0.2943, 0.1067], ["O", 0.5755, 0.181, 0.0362], ["O", 0.1434, 0.9636, 0.9077], ["O", 0.288, 0.7304, 0.0249], ["O", 0.686, 0.2223, 0.4612], ["O", 0.927, 0.9651, 0.8237], ["O", 0.3866, 0.7002, 0.7166]]}, "run_times": ["r²SCAN and HSE06 on the channel's crystal in our DFT code (8 atoms): 40 s on 16 vCPUs (AMD EPYC).", "melt, quench and vibrations of the glass with PET-MAD, 6 runs (100 atoms): 1,555 to 1,980 s each on 4 vCPUs (AMD EPYC).", "r²SCAN relaxation of the glass in our DFT code, 6 runs (100 atoms): 198 to 371 s each on 16 vCPUs (AMD EPYC, Intel Xeon).", "levels of the glass in our DFT code, once with HSE06 and twice with dielectric-dependent PBE0, 6 runs (100 atoms): 230 to 503 s each on 16 vCPUs (AMD EPYC, Intel Xeon).", "melt and quench of the insulator on the channel with PET-MAD, 10 runs (218 atoms): 597 to 1,626 s each on 16 vCPUs (AMD EPYC, Intel Xeon).", "r²SCAN relaxation of the stack in our DFT code, 10 runs (218 atoms): 167 to 745 s each on 16 vCPUs (AMD EPYC, Intel Xeon)."]}